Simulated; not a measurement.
{"formula": "Ca2NpHfN4", "space_group": "P2/m", "property": "magnetic ground state among collinear orders", "method": {"name": "r²SCAN", "program": "dft", "known_error": "On compounds of Ce, Yb and the actinides in our tests, it told rightly whether a magnet has a net moment or is an antiferromagnet in 29 of 41, and gave moments to 30 of 43 that have no magnetic order."}, "notes": ["The moments are spins alone, and a site's is that within a sphere whose radius is about 0.4 of its atom's shortest bond.", "A label such as N1 counts that element's sites, in the structure's order.", "The values with spin–orbit coupling rest on a further run, with no atom moved and the spins started along c. All the others leave it out. A small change in an actinide's spin doesn't show that the coupling matters little.", "A partly filled 5f shell has several states in r²SCAN, and a calculation can end in one that is up to 0.1 eV per atom above the lowest, with another gap and another ranking of the magnetic orders. In our tests, r²SCAN's volumes for metals with moments on uranium, plutonium or americium ran from 6% too small to 15% too large.", "The moments on neptunium are the spins alone, without the orbital moment, which opposes the spin and is usually as large or larger. The real moments on neptunium, and their order, may be quite different, and in many such metals they vanish.", "The fillings of the 5f orbitals in these states weren't compared, so some of the difference between them may not be a coupling of the spins.", "DFT can miss strong correlation in the 5f bands of neptunium, so the real states at the Fermi level may be quite different.", "r²SCAN can give a metal moments that are too large, or that the real one lacks, and can choose the wrong order."], "caution": "Some of these results are doubtful; see the notes after them.", "structure": {"cell": {"a": 5.896, "b": 3.402, "c": 5.943, "beta": 108.91}, "sites": [["Ca", "1a", 0, 0, 0], ["Ca", "1e", 0.5, 0.5, 0], ["Np", "1f", 0, 0.5, 0.5], ["Hf", "1g", 0.5, 0, 0.5], ["N", "2m", 0.2527, 0, 0.7158], ["N", "2n", 0.27, 0.5, 0.2857]], "relaxed_in": "r²SCAN", "starting_structure": "a calculated one from the Alexandria database"}, "values": {"magnetic_order": "antiferromagnetic", "kind_of_order_is_decided_in_this_method": true, "net_moment_μB_per_formula_unit": 0.0, "site_moments_μB": {"Np": [2.57, -2.57], "N1": [0.06, -0.06], "N2": [0.03, -0.03]}, "with_spin_orbit": {"sizes_of_spin_moments_μB": {"Np": 2.36}}, "without_it_on_the_same_k_points": {"sizes_of_spin_moments_μB": {"Np": 2.56}}, "list_of_orders": [{"order": "the ground state's order (spins opposed in none of the Np–Np pairs at 3.39 Å, all at 5.84 Å and none at 5.96 Å)", "energy_meV_per_magnetic_atom": -60}, {"order": "spins opposed in none of the Np–Np pairs at 3.39 Å, all at 5.84 Å and half at 5.96 Å", "energy_meV_per_magnetic_atom": -59}, {"order": "spins opposed in none of the Np–Np pairs at 3.39 Å, all at 5.84 Å and all at 5.96 Å", "energy_meV_per_magnetic_atom": -57}, {"order": "spins opposed in half of the Np–Np pairs at 3.39 Å, all at 5.84 Å and half at 5.96 Å", "energy_meV_per_magnetic_atom": -49}, {"order": "spins opposed in all of the Np–Np pairs at 3.39 Å, all at 5.84 Å and all at 5.96 Å", "energy_meV_per_magnetic_atom": -43}, {"order": "parallel spins", "energy_meV_per_magnetic_atom": 0}]}, "ground_state": {"method": "r²SCAN", "program": "dft", "energy_above_hull_meV_per_atom": 24}, "notes_on_the_results": {"notes": ["By their coarse meshes of k-points, the list's energies can be several meV off.", "Spins are parallel out to 3.40 Å, and opposed in all of the Np–Np pairs at 5.90 Å and in none at 5.94 Å. The spins form alternating (100) layers, 5.6 Å apart.", "This is the lowest state found from 13 collinear starts. The list's distances and energies, per Np, are from rougher runs with fewer k-points, on the structure relaxed from parallel spins. With the two compared states relaxed and with the full k-points, this state lies 80 meV per Np below parallel spins. The list leaves out further states, from −44 up.", "The ground state's bands, in r²SCAN, touch or overlap only slightly, and that functional can close a real gap.", "Spin–orbit coupling takes the ground state's density of states at the Fermi level from 0.07 to 0.10 per eV per atom."]}}